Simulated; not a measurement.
{"formula": "ZrNiCu", "space_group": "I4mm", "property": "plasma frequency and Fermi velocity", "method": {"name": "r²SCAN", "program": "The DFT code and BoltzTraP2 26.3.1", "known_error": "In our tests on 28 metals, its plasma frequencies missed the measured ones by 13% in the median and were mostly too high, most of all in the magnets Fe and FeSn, at 1.7 and 2.6 times the measured."}, "notes": ["BoltzTraP2 interpolated the bands from 387 irreducible k-points. The sums over the Fermi surface are at 300 K, without spin–orbit coupling. The plasma frequency is Drude's, unscreened. All electrons are taken to have one mean free path λ, which isn't calculated. Correlations that make electrons heavier are left out."], "values": {"plasma_frequency_eV": 4.33, "rms_fermi_velocity_1e5_m_per_s": 5.01, "resistivity_times_mean_free_path_1e-16_ohm_m2": 13.7, "lowest_plasma_frequency_eV": 3.79, "highest_plasma_frequency_eV": 4.57, "resistivity_times_mean_free_path_along_best_axis_1e-16_ohm_m2": 12.5, "resistivity_times_mean_free_path_along_worst_axis_1e-16_ohm_m2": 16.9}, "structure": {"cell": {"a": 3.301, "c": 8.128}, "sites": [["Zr", "2a", 0, 0, 0], ["Ni", "2a", 0, 0, 0.3375], ["Cu", "2a", 0, 0, 0.6765]], "relaxed_in": "r²SCAN", "starting_structure": "a calculated one from the Alexandria database"}, "ground_state": {"method": "r²SCAN", "program": "dft", "energy_above_hull_meV_per_atom": 72, "magnetic_order": "none"}, "notes_on_the_results": {"notes": ["The plasma frequency is 4.57 eV in the ab plane and 3.79 along c, with a root mean square of 4.33. On their own k-mesh, these sums have 0.42 states per eV and atom at the Fermi level.", "The resistivity times λ is 12.5 × 10⁻¹⁶ Ω m² in the ab plane and 16.9 along c, with a harmonic mean of 13.7.", "The remaining notes are on the crystal's structure and ground state.", "The crystal lies 72 meV per atom above another structure of this formula, one built by analogy with a form of ZrCoCu, in space group Cmcm."]}, "run_times": {"this_property": ["r²SCAN single point with band energies, 3 runs (3 atoms, 972 k-points): from 14 s (bands at 153 k-points) to 26 s (bands at 387 k-points) on 4 vCPUs (Intel Xeon), summing to 65 s.", "BoltzTraP2, band interpolation and Boltzmann transport, 2 runs (3 atoms, 1 band): 4 s (153 irreducible k-points) and 4 s (387 irreducible k-points) on 4 vCPUs (AMD EPYC).", "Together these used 4.9 vCPU-minutes."]}}